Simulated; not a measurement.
{"formula": "WFe2", "space_group": "P6_3/mmc", "property": "dilute substitutional solute", "of": {"solute": "Ni"}, "method": {"name": "r²SCAN supercell, relaxed in a fixed cell and corrected for its strain", "program": "dft", "known_error": "In pure non-magnetic metals, plain r²SCAN missed 22 measured heats of solution by 0.13 eV on average and up to 0.5, 32 changes of volume by 0.6 Å³ and up to 3.8, with transition metals' the worst, and 18 bindings with a vacancy by 0.07 eV and up to 0.2, and all three heats at saturation were 0.3 to 0.7 eV too high; no compound was checked; no magnet was checked in this functional."}, "notes": ["One atom of Ni took the place of one of Fe or W in a ferromagnetic supercell of 96 atoms that repeats every 9.6 Å, and the atoms were relaxed in the fixed cell. Each of three unlike sites was calculated.", "An element's sites are numbered in the order in which the structure lists them.", "The values leave out spin–orbit coupling.", "The remaining notes are on the crystal's structure and ground state.", "r²SCAN puts the magnetic metals Cr, Fe and Co too low in energy beside many of their compounds, so one that has been made can seem unstable, most of all where that element is among its competing phases.", "r²SCAN can give a metal moments that are too large, or that the real one lacks, and can choose the wrong order."], "values": {"replaces": "Fe", "site": ["Fe", "2a", 0, 0, 0], "heat_of_solution_from_its_element_eV": -0.07, "chemical_potential_of_the_replaced_atom_for_that_heat_from_its_element_eV": 0.0, "heat_of_solution_at_saturation_eV": 0.39, "change_of_volume_Å3_per_solute_atom": -2.0, "solute_moment_μB": 0.8}, "structure": {"cell": {"a": 4.785, "c": 7.806}, "sites": [["W", "4f", "1/3", "2/3", 0.06], ["Fe", "2a", 0, 0, 0], ["Fe", "6h", 0.8301, 0.6602, 0.25]], "relaxed_in": "r²SCAN", "starting_structure": "a calculated one from the Materials Project"}, "ground_state": {"method": "r²SCAN", "program": "dft", "energy_above_hull_meV_per_atom": 133, "magnetic_order": "ferromagnetic"}, "notes_on_the_results": {"notes": ["Its heat of solution on Fe1 is −0.07 eV, counted from ferromagnetic fcc Ni (space group Fm-3m), so dissolving it gives off heat. By these energies the host lies above a mixture of other phases, and so can't grow in equilibrium. The conditions that those would set stand in for its growth, with a chemical potential, counted from the element at 0 K, of 0.00 eV for Fe. The heat would be 0.02 eV on Fe2 and 0.84 eV on W. At saturation the heat on Fe1 is 0.39 eV, with chemical potentials, counted from the elements at 0 K, of −0.46 eV for Ni and 0.00 eV for Fe, in equilibrium with elemental Fe and solid Fe₁₅Ni (structure by analogy). That heat depends on how stable solid Fe₁₅Ni really is, for which only a predicted structure was used. The higher the heat at saturation, the less dissolves. The host lies 133 meV per atom above its competing phases of other formulas, and is taken as level with them for the chemical potentials, which is a convention: setting them by the host and some of those phases could move a heat by many times that much.", "With the Ni on Fe1, relaxing moves the nearest atoms: 6 Fe by 0.01 Å inwards; 6 W by 0.01 Å inwards. The Ni stays on the site, and as nearest neighbours has 6 Fe at 2.40 Å and 6 W at 2.80 Å. By the cell's stress and the host's bulk modulus, each atom of Ni would shrink the crystal by 2.0 Å³, or 16% of a mean atom's volume. The Ni has a moment of 0.77 μB, along the host's. It changes the crystal's net moment by −2.23 μB.", "On Fe2 the Ni would change the volume by −1.6 Å³, has a moment of 0.78 μB along the host's, and has 6 Fe at 2.34 to 2.45 Å and 6 W at 2.79 to 2.82 Å. On W it would change the volume by −5.1 Å³, has a moment of 0.33 μB along the host's, and has 12 Fe at 2.75 to 2.79 Å and 4 W at 2.90 to 2.95 Å.", "No site between the atoms was calculated. Each cell was relaxed again after the Ni had been pushed 0.3 Å off its place, so that no symmetry could hold it. That gained no more than 0.02 eV. A lower form may still have been missed. Zero-point motion and the entropy of vibrations are left out."]}, "run_times": {"this_property": ["Choice of a supercell: 2 s on 16 vCPUs (AMD EPYC).", "r²SCAN single point (12 atoms, 1,152 k-points, spin-polarised): 43 s on 4 vCPUs (Intel Xeon 6975P-C).", "r²SCAN single point, 11 runs (spin-polarised): from 16 s (12 atoms, 1,152 k-points) to 9.8 min (96 atoms, 144 k-points) on 16 vCPUs (AMD EPYC), summing to 39 min.", "r²SCAN relaxation in a fixed cell, 9 runs (96 atoms, 18 k-points, spin-polarised): from 83 s (4 steps) to 6.4 min (5 steps) on 16 vCPUs, summing to 33 min.", "Together these used 19 vCPU-hours.", "Its runs, timed or not, include those on the perfect crystal, but not any shared ones behind its elements' energies and its competing phases."]}}